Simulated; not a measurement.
{"formula": "PbGa2NpCl8", "space_group": "P2/m", "property": "band gap", "method": {"name": "HSE06, without phonons or spin–orbit coupling", "program": "dft", "known_error": "We have no test on such magnets, and in our tests on four magnetic dioxides of actinides HSE06 missed the measured gap by 0.3 eV on average."}, "notes": ["Whether the gap is direct is judged in the zone of the magnetic cell, which is twice as large as the crystal's primitive cell and folds its bands.", "Spin–orbit coupling, which is left out, splits a partly filled f shell, and may change this gap markedly.", "The remaining notes are on the crystal's structure and ground state.", "A partly filled 5f shell has several states in r²SCAN, and a calculation can end in one that is up to 0.1 eV per atom above the lowest, with another gap and another ranking of the magnetic orders.", "The ground state's moments on neptunium are the spins alone, without the orbital moments that spin–orbit coupling brings. The real moments on neptunium, and their order, may be quite different, or they may vanish.", "r²SCAN puts the filled 5f levels of neptunium too high and the empty ones too low, so the real gap may be much wider than r²SCAN's, as it was by 1.5 to 2 eV in our tests of three dioxides.", "r²SCAN+rVV10 can choose the wrong magnetic order, or give one to a crystal that really has none."], "caution": "The crystal's structure or ground state is in some doubt; see the notes after the results.", "values": {"band_gap_eV": 2.02, "gap_type": "direct", "least_direct_gap_eV": 2.02, "band_gap_with_spin_orbit_eV": null}, "structure": {"cell": {"a": 6.805, "b": 8.487, "c": 6.37, "beta": 93.83}, "sites": [["Pb", "1a", 0, 0, 0], ["Ga", "2l", 0.5, 0.2371, 0.5], ["Np", "1b", 0, 0.5, 0], ["Cl", "2m", 0.2495, 0, 0.378], ["Cl", "2n", 0.2044, 0.5, 0.3504], ["Cl", "4o", 0.2304, 0.2712, 0.8736]], "relaxed_in": "r²SCAN+rVV10", "starting_structure": "a calculated one from the Alexandria database"}, "ground_state": {"method": "r²SCAN+rVV10", "program": "dft", "energy_above_hull_meV_per_atom": 188, "band_gap_eV": 1.14, "band_gap_with_spin_orbit_eV": 1.1, "magnetic_order": "antiferromagnetic", "kind_of_order_is_decided_in_this_method": false}, "notes_on_the_results": {"notes": ["HSE06 with spin–orbit coupling isn't set up here for magnets. The change that the coupling makes in r²SCAN+rVV10 would leave a gap of 1.98 eV, but what it does to this partly filled shell there needn't hold in HSE06.", "The remaining notes are on the crystal's structure and ground state.", "The crystal's relaxation moved far from the starting structure.", "The magnetic order is undecided, since the lowest states are too close to rank with confidence.", "The gap depends on the order: in r²SCAN+rVV10 and on the same k-points, another state, with a net moment of 3.0 μB per formula unit, has a gap that is 0.09 eV narrower.", "A run with spin–orbit coupling can settle in several states, so it was started both afresh and from the saved density of a run without the coupling. The start from the density gives the values with the coupling, since it ended 78 meV per Np atom below the fresh start, which had a gap of 0.92 eV. These starts can't rule out a still lower state. Each run that read the density was on the DFT code, and its time includes a repeat of the run that saved it."]}, "run_times": {"this_property": ["HSE06 single point with band energies, 2 runs (24 atoms, 12 k-points, bands at 5 k-points, spin-polarised): 4.3 to 6.1 min each on 32 vCPUs (AMD EPYC).", "PBEsol+U single point, 2 runs (24 atoms, 6 k-points, spin-polarised): 13 to 40 s each on 4 vCPUs (AMD EPYC).", "PBEsol+U search for the lowest filling of the orbitals (24 atoms, 6 k-points, spin-polarised, light settings): 2.6 min on 4 vCPUs (AMD EPYC).", "Together these used 5.8 vCPU-hours."]}}